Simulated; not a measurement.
{"formula": "Sr3Pr2UP6", "space_group": "C2/m", "property": "electric field gradients and quadrupole couplings", "method": {"name": "r²SCAN+rVV10", "program": "our DFT code", "known_error": "In our tests on 74 crystals, 83 quadrupole couplings of various elements lay typically 10% from the measured ones, and within 25% four times in five, though small ones can be far off."}, "notes": ["The gradients are for atoms at rest. Vzz is the tensor's principal value of largest size. A coupling is the size of eQVzz/h, for the isotope's tabulated quadrupole moment Q (Stone, IAEA, INDC(NDS)-0833, 2021). A site's number counts its element's sites in the structure's order.", "Spin–orbit coupling is left out, which can move the gradients at and beside U. In our tests it moved some heavy elements' by next to nothing, and Bi's in Bi₂Se₃ by over half.", "Any hyperfine field from the 4f moments of Pr is left out.", "The remaining notes are on the crystal's structure and ground state.", "Pr is calculated as trivalent, with its 4f electrons held in the core, so their moment and levels are left out. Its PAW file is pslibrary's, regenerated with an added f projector that was set by agreement with VASP.", "With spin–orbit coupling a gap in r²SCAN+rVV10 is usually too narrow, so it needn't be nearer the real one than the gap without.", "The ground state's values with spin–orbit coupling are our DFT code's without it, plus the changes that VASP finds in r²SCAN, since our DFT code can't add it with our PAW files that hold 4f electrons in the core."], "caution": "Some of these results are doubtful; see the notes after them.", "structure": {"cell": {"a": 7.276, "b": 12.592, "c": 7.379, "beta": 109.28}, "sites": [["Sr", "2a", 0, 0, 0], ["Sr", "4g", 0, 0.3292, 0], ["Pr", "4h", 0, 0.166, 0.5], ["U", "2d", 0, 0.5, 0.5], ["P", "4i", 0.2679, 0, 0.7199], ["P", "8j", 0.2276, 0.3459, 0.7216]], "relaxed_in": "r²SCAN+rVV10", "starting_structure": "a calculated one from the Alexandria database"}, "values": {"sites": {"Sr1": {"Vzz_1e21_V_per_m2": 5.0, "asymmetry": 0.83, "Vzz_axis": "towards a neighbouring P", "isotope": "87Sr", "quadrupole_coupling_size_MHz": 36.9, "highest_NQR_line_MHz": 5.78}, "Sr2": {"Vzz_1e21_V_per_m2": -3.02, "asymmetry": 0.03, "Vzz_axis": "at 20° to its shortest bond (to P)", "isotope": "87Sr", "quadrupole_coupling_size_MHz": 22.3, "highest_NQR_line_MHz": 3.72}, "Pr": {"Vzz_1e21_V_per_m2": null}, "U": {"Vzz_1e21_V_per_m2": null}, "P1": {"Vzz_1e21_V_per_m2": -0.42, "asymmetry": 0.63}, "P2": {"Vzz_1e21_V_per_m2": -0.43, "asymmetry": 0.36}}}, "ground_state": {"method": "r²SCAN+rVV10", "program": "our DFT code", "energy_above_hull_meV_per_atom": 32, "magnetic_order_without_4f_moments": "none"}, "notes_on_the_results": {"notes": ["In 10²¹ V/m², Vzz comes out as +3.57 (asymmetry 0.01) at Pr. That isn't given as a value, since the 4f electrons are frozen as a round shell, which leaves out their own gradient.", "In 10²¹ V/m², Vzz comes out as −1.83 (asymmetry 0.38) at U. That isn't given as a value, since the f shell may be partly filled, and this calculation can't be relied on for which of its orbitals are filled.", "Where the asymmetry is near 1, Vzz's sign and axis say little.", "The remaining notes are on the crystal's structure and ground state.", "The ground state's band edges weren't searched for again with spin–orbit coupling, so its gap with that may be too wide.", "At its size, the gap in r²SCAN+rVV10 is typically 20 to 40% too narrow, by our tests, and can be under half the real one."]}, "run_times": {"this_property": ["Our DFT code, r²SCAN+rVV10 single point with electric field gradients (12 atoms, 5×5×5 k-mesh): 22 s on 16 vCPUs (Intel Xeon)."]}}